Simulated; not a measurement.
{"formula": "TiMo", "space_group": "Cmmm", "property": "plasma frequency and Fermi velocity", "method": {"name": "r²SCAN", "program": "The DFT code and BoltzTraP2 26.3.1", "known_error": "In our tests on 28 metals, its plasma frequencies missed the measured ones by 13% in the median and were mostly too high, most of all in the magnets Fe and FeSn, at 1.7 and 2.6 times the measured."}, "notes": ["BoltzTraP2 interpolated the bands from 1480 irreducible k-points. The sums over the Fermi surface are at 300 K, without spin–orbit coupling. The plasma frequency is Drude's, unscreened. All electrons are taken to have one mean free path λ, which isn't calculated. Correlations that make electrons heavier are left out.", "These are the figures of the magnetic order that is given, and can change much with that order.", "The remaining notes are on the crystal's structure and ground state.", "r²SCAN can give a metal moments that are too large, or that the real one lacks, and can choose the wrong order."], "caution": "The crystal's structure or ground state is in some doubt; see the notes after the results.", "structure": {"cell": {"a": 4.446, "b": 16.172, "c": 4.449}, "sites": [["Ti", "2a", 0, 0, 0], ["Ti", "4i", 0, 0.3973, 0], ["Ti", "4j", 0, 0.1029, 0.5], ["Mo", "2c", 0.5, 0, 0.5], ["Mo", "4i", 0, 0.2038, 0], ["Mo", "4j", 0, 0.2955, 0.5]], "relaxed_in": "r²SCAN", "starting_structure": "a calculated one from the Open Quantum Materials Database"}, "values": {"plasma_frequency_eV": 5.08, "rms_fermi_velocity_1e5_m_per_s": 3.79, "resistivity_times_mean_free_path_1e-16_ohm_m2": 7.79, "lowest_plasma_frequency_eV": 3.73, "highest_plasma_frequency_eV": 5.65, "resistivity_times_mean_free_path_along_best_axis_1e-16_ohm_m2": 6.43, "resistivity_times_mean_free_path_along_worst_axis_1e-16_ohm_m2": 13.5, "spin_polarisation_of_current_percent": 21}, "ground_state": {"method": "r²SCAN", "program": "dft", "energy_above_hull_meV_per_atom": 44, "magnetic_order": "ferromagnetic", "kind_of_order_is_decided_in_this_method": false}, "notes_on_the_results": {"notes": ["The plasma frequency is 5.65 eV along c, 5.61 along a and 3.73 along b, with a root mean square of 5.08.", "The resistivity times λ is 6.43 × 10⁻¹⁶ Ω m² along a, 6.43 along c and 13.5 along b, with a harmonic mean of 7.79.", "The mean plasma frequency is 3.95 eV for the majority spin and 3.19 eV for the minority spin, which add in squares. In these sums the two spins have 0.63 and 0.47 states per eV and atom, with root-mean-square velocities of 3.88 and 3.66 × 10⁵ m/s. With one relaxation time, the current's spin polarisation is 21%, in favour of the majority spin.", "The remaining notes are on the crystal's structure and ground state.", "Another structure of this formula, one from Alexandria in space group Imma, lies 37 meV per atom below the crystal.", "The magnetic order is undecided, since the lowest states are too close to rank with confidence."]}, "run_times": {"this_property": ["r²SCAN single point with band energies, 9 runs (10 atoms, 576 k-points, spin-polarised): from 32 s (bands at 112 k-points) to 95 s (bands at 572 k-points) on 16 vCPUs (Intel Xeon), summing to 8.2 min.", "BoltzTraP2, band interpolation and Boltzmann transport, 4 runs (10 atoms, 23 bands): from 8 s (112 irreducible k-points) to 25 s (1,480 irreducible k-points) on 4 vCPUs (AMD EPYC), summing to 52 s.", "Together these used 2.2 vCPU-hours."]}}